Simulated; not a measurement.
{"series": "Knocking Cl, kicked with any ligands of its own, off Si(111), with one H on each top Si atom, along the normal, after a modification (6 in the cell, or 5.2 per nm²)", "what_changes": "the modifier, and with it the site", "about": "These values are gathered from the members' own records, and the series may have further members that aren't given here. A pair of members is compared in the methods that have both. The methods disagree on it if two put it in opposite orders, each by more than any stated margin, and it's otherwise too close to tell if one is within that margin. Signs are counted likewise. A percentage is null where the mean size is within the margin. Agreement between methods doesn't show that they're right.", "quantities": [{"quantity": "the least kick that takes it off, in eV", "methods_and_checks": ["Molecular dynamics in r²SCAN in VASP, on few k-points, with each threshold found to within 3%. Where surfaces are compared, each has one site, chosen for its few bonds to the host, and beside a foreign atom if any is. It needn't be the easiest site. A group's atoms all get the same velocity, and the threshold for a recoil of just one of them could be quite different. A sample was searched again in other functionals. Three thresholds in r²SCAN were checked against electron-beam damage. A threshold's largest part is the energy to free an atom, which was checked by 24 elements' cohesive energies, without zero-point or spin–orbit terms. In r²SCAN those are a mean of 0.36 eV (6%) off, and the differences between elements 0.51 eV (25%), of which 94% have the right sign. The three thresholds meet the marks that were set beforehand, but those differences miss theirs, of 20%, so a comparison between elemental solids is rough."], "members": [{"member": "H replaced by Cl: Cl from atom 63, with 1 bond to Si", "r²SCAN": 4.83}, {"member": "added HCl: Cl from atom 45, with 1 bond to Si", "r²SCAN": 5.94}]}, {"quantity": "the frozen removal energy, in eV", "methods_and_checks": ["In VASP, on few k-points. The energy to take the kicked atoms far away with every atom frozen, theirs and the slab's, as single points on the r²SCAN structure. The slab and the free atoms are each neutral, and each the lowest that a few starting spins led to. The other methods start from r²SCAN's electronic states, and only rVV10 has long-range dispersion. Nothing relaxes, so it's more than a desorption energy. It can't be measured."], "members": [{"member": "H replaced by Cl: Cl from atom 63, with 1 bond to Si", "r²SCAN": 4.08, "r²SCAN+rVV10": 4.21, "PBEsol": 4.35, "RPBE": 3.78, "HSE06": 4.07}, {"member": "added HCl: Cl from atom 45, with 1 bond to Si", "r²SCAN": 4.46, "r²SCAN+rVV10": 4.53, "PBEsol": 4.73, "RPBE": 4.21, "HSE06": 4.47}], "agreement": {"margin": 0.1, "all methods": {"on_each_member's_sign": {"agree": 2, "disagree": 0}, "on_each_pair's_order": {"agree": 1, "disagree": 0}}, "r²SCAN+rVV10 against r²SCAN": {"on_each_member's_sign": {"agree": 2, "disagree": 0}, "on_each_pair's_order": {"agree": 1, "disagree": 0}, "mean_difference": 0.1, "mean_absolute_difference_as_percent_of_the_mean_size": 2.3, "mean_absolute_difference_in_changes_between_members_as_percent_of_their_mean_size": 15.8}, "PBEsol against r²SCAN": {"on_each_member's_sign": {"agree": 2, "disagree": 0}, "on_each_pair's_order": {"agree": 1, "disagree": 0}, "mean_difference": 0.27, "mean_absolute_difference_as_percent_of_the_mean_size": 6.3, "mean_absolute_difference_in_changes_between_members_as_percent_of_their_mean_size": 0.0}, "RPBE against r²SCAN": {"on_each_member's_sign": {"agree": 2, "disagree": 0}, "on_each_pair's_order": {"agree": 1, "disagree": 0}, "mean_difference": -0.275, "mean_absolute_difference_as_percent_of_the_mean_size": 6.4, "mean_absolute_difference_in_changes_between_members_as_percent_of_their_mean_size": 13.2}, "HSE06 against r²SCAN": {"on_each_member's_sign": {"agree": 2, "disagree": 0}, "on_each_pair's_order": {"agree": 1, "disagree": 0}, "mean_difference": 0.0, "mean_absolute_difference_as_percent_of_the_mean_size": 0.2, "mean_absolute_difference_in_changes_between_members_as_percent_of_their_mean_size": 5.3}}}]}